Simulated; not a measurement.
{"formula": "LiBa3PtO6", "space_group": "R-3c", "property": "relaxed structure and formation energy", "method": {"name": "r²SCAN", "program": "our DFT code", "known_error": "On oxides and halides in our tests, it missed measured formation enthalpies by 0.07 eV per atom and volumes by 1% on average. Its competing phases and elements may have used any of our builds. Put on one zero, their energies agreed within 0.13 meV per atom in nine of ten, but about one magnetic run in fifty ended in another state."}, "notes": ["A learned potential took the relaxation's first steps, and DFT finished it. No distortion of lower symmetry was looked for, except any that an order of spins or orbitals brings, so the crystal may be unstable against one.", "The values with spin–orbit coupling rest on a further run, with no atom moved and the spins started along c. All the others leave it out. In our tests on six compounds, our DFT code and VASP differed by 0.01 eV per atom on average in the coupling's effect on the formation energy.", "The hull is built from a list of measured and predicted phases of these elements, in the same method. Most of those were relaxed by a learned potential and then loosely by DFT, which in a few left the potential's cell as it was.", "In our tests the cohesive energies of 22 transition metals missed by 0.4 eV per atom on average, and a compound carries its elements' errors in proportion.", "The states at the Fermi level are averaged over about 0.1 eV.", "The formation energy is relative to bcc Li, bcc Ba, fcc Pt and O₂ molecules.", "Our list of phases has no other structure of this formula, so none was compared.", "Without a U, r²SCAN can turn an insulating oxide or halide with moments into a metal.", "The magnetic orders were compared without spin–orbit coupling, which is strong on Pt, and can change which is lowest.", "r²SCAN can give a metal moments that are too large, or that the real one lacks, and can choose the wrong order."], "caution": "Some of these results are doubtful; see the notes after them.", "values": {"formation_energy_eV_per_atom": -2.17, "energy_above_hull_meV_per_atom": 0, "cohesive_energy_eV_per_atom": 4.93, "band_gap_eV": 0.0, "states_at_fermi_level_per_eV_per_atom": 0.59, "unenhanced_sommerfeld_coefficient_mJ_per_K2_per_mol_of_atoms": 1.4, "density_g_per_cm3": 6.91, "volume_Å3_per_atom": 15.51, "magnetic_order": "ferromagnetic", "kind_of_order_is_decided_in_this_method": true, "net_moment_μB_per_formula_unit": 1.0, "formation_energy_with_spin_orbit_eV_per_atom": -2.188, "band_gap_with_spin_orbit_eV": 0.0, "states_at_fermi_level_with_spin_orbit_per_eV_per_atom": 0.49, "dimensions_of_bonding": 3, "is_polar": false, "nearest_neighbours_Å": {"Pt–O": 2.01, "Li–O": 2.3, "Ba–O": 2.63}, "neighbours": {"Li": "6 O at 2.30 Å [distorted LiO₆ trigonal prism]", "Ba": "8 O at 2.63 to 2.88 Å", "Pt": "6 O at 2.01 Å [PtO₆ octahedron]", "O": "1 Pt at 2.01 Å, 1 Li at 2.30 Å and 4 Ba at 2.63 to 2.88 Å"}, "shortest_distances_of_other_pairs_Å": {"Li–Pt": 2.87, "Ba–Pt": 3.4, "Li–Ba": 3.63, "Ba–Ba": 3.78}, "lowest_mixture_of_other_formulas": [{"formula": "Ba5Pt2O9", "space_group": "P321", "share_of_atoms": 0.727, "formation_energy_eV_per_atom": -2.183, "structure_is_from": "the Materials Project"}, {"formula": "BaO2", "space_group": "I4/mmm", "share_of_atoms": 0.136, "formation_energy_eV_per_atom": -2.087, "structure_is_from": "the Materials Project"}, {"formula": "Li2O", "space_group": "Fm-3m", "share_of_atoms": 0.136, "formation_energy_eV_per_atom": -1.982, "structure_is_from": "the Materials Project"}], "energy_above_that_mixture_meV_per_atom": -27}, "structure": {"cell": {"a": 10.141, "c": 11.496}, "sites": [["Li", "6a", 0, 0, 0.25], ["Ba", "18e", 0.3576, 0, 0.25], ["Pt", "6b", 0, 0, 0], ["O", "36f", 0.0163, 0.1648, 0.3941]], "relaxed_in": "r²SCAN", "before_relaxation": {"source": "a guess, made by putting other elements into another crystal's structure, and relaxing or resizing it with learned potentials", "space_group": "R-3c", "cell": {"a": 10.135, "c": 11.55}, "sites": [["Li", "6a", 0, 0, 0.25], ["Ba", "18e", 0.3577, 0, 0.25], ["Pt", "6b", 0, 0, 0], ["O", "36f", 0.0167, 0.1645, 0.3941]]}}, "notes_on_the_results": {"notes": ["Through its 6 O, Li shares faces with 2 Pt, edges with 9 Ba, and corners with 6 Ba. Through its 8 O, Ba shares faces with 4 Ba and 2 Pt, edges with 3 Li and 4 Ba, and corners with 2 Li, 4 Ba and 2 Pt. Through its 6 O, Pt shares faces with 2 Li and 6 Ba, and corners with 6 Ba.", "The relaxed crystal is itself among the listed phases, one built by analogy with a form of LiBa₃IrO₆.", "The Pt ions lie on a symmetry axis and, by a rough count from the net moment, may have their d level partly filled. Uniform strains that split it led to no clearly lower state, but no run started from a Jahn–Teller distortion that alternates from ion to ion. So r²SCAN could have missed a gap that needs such a distortion, or an order of the orbitals or charges.", "Its Fermi level lies about 0.3 eV below a gap of about 2.8 eV, with 2 holes between them for every 22 atoms.", "Spin–orbit coupling takes its largest spin moment from 0.32 to 0.18 μB."]}, "run_times": {"relaxation_and_ground_state": ["The learned potential PET-MAD, first guess at the structure, which DFT may not use (22 atoms): 14 s on 4 vCPUs (AMD EPYC).", "Our DFT code, r²SCAN single point, 3 runs (22 atoms): from 18 s (54 k-points, spin-polarised, light settings) to 32 s (32 k-points, spin-polarised) on 4 vCPUs (Intel Xeon), summing to 70 s.", "Our DFT code, r²SCAN single point, 14 runs (spin-polarised): from 8 s (22 atoms, 108 k-points, light settings) to 43 s (44 atoms, 250 k-points) on 16 vCPUs, summing to 4.8 min.", "Our DFT code, r²SCAN relaxation (22 atoms, 128 k-points, spin-polarised, 5 steps): 61 s on 16 vCPUs (Intel Xeon).", "Our DFT code, r²SCAN single point with band energies, 2 runs (22 atoms, 500 k-points, spin-polarised): 14 s (bands at 3 k-points) and 25 s (bands at 100 k-points) on 16 vCPUs (AMD EPYC).", "Our DFT code, r²SCAN single point with density of states (22 atoms, 54 k-points, 432-point k-mesh for the density of states, spin-polarised): 20 s on 16 vCPUs (Intel Xeon).", "Our DFT code, r²SCAN+SOC single point with density of states (22 atoms, 54 k-points, 432-point k-mesh for the density of states): 31 s on 16 vCPUs (AMD EPYC).", "Together these used 2.0 vCPU-hours."]}}